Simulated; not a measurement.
{"formula": "Fe3PdPt12", "space_group": "P4/mmm", "property": "plasma frequency and Fermi velocity", "method": {"name": "r²SCAN", "program": "The DFT code and BoltzTraP2 26.3.1", "known_error": "In our tests on 28 metals, its plasma frequencies missed the measured ones by 13% in the median and were mostly too high, most of all in the magnets Fe and FeSn, at 1.7 and 2.6 times the measured."}, "notes": ["BoltzTraP2 interpolated the bands from 1467 irreducible k-points. The sums over the Fermi surface are at 300 K, without spin–orbit coupling. The plasma frequency is Drude's, unscreened. All electrons are taken to have one mean free path λ, which isn't calculated. Correlations that make electrons heavier are left out.", "These are the figures of the magnetic order that is given, and can change much with that order.", "The remaining notes are on the crystal's structure and ground state.", "r²SCAN can give a metal moments that are too large, or that the real one lacks, and can choose the wrong order."], "values": {"plasma_frequency_eV": 4.71, "rms_fermi_velocity_1e5_m_per_s": 4.33, "resistivity_times_mean_free_path_1e-16_ohm_m2": 10.9, "lowest_plasma_frequency_eV": 3.89, "highest_plasma_frequency_eV": 5.07, "resistivity_times_mean_free_path_along_best_axis_1e-16_ohm_m2": 9.56, "resistivity_times_mean_free_path_along_worst_axis_1e-16_ohm_m2": 15.2, "spin_polarisation_of_current_percent": 12}, "structure": {"cell": {"a": 3.899, "c": 15.588}, "sites": [["Fe", "1a", 0, 0, 0], ["Fe", "2g", 0, 0, 0.2522], ["Pd", "1b", 0, 0, 0.5], ["Pt", "1c", 0.5, 0.5, 0], ["Pt", "1d", 0.5, 0.5, 0.5], ["Pt", "2h", 0.5, 0.5, 0.2472], ["Pt", "4i", 0, 0.5, 0.1239], ["Pt", "4i", 0, 0.5, 0.3699]], "relaxed_in": "r²SCAN", "starting_structure": "a calculated one from the Alexandria database"}, "ground_state": {"method": "r²SCAN", "program": "dft", "energy_above_hull_meV_per_atom": 0, "magnetic_order": "ferromagnetic"}, "notes_on_the_results": {"notes": ["The plasma frequency is 5.07 eV in the ab plane and 3.89 along c, with a root mean square of 4.71.", "The resistivity times λ is 9.56 × 10⁻¹⁶ Ω m² in the ab plane and 15.2 along c, with a harmonic mean of 10.9.", "The mean plasma frequency is 3.52 eV for the majority spin and 3.13 eV for the minority spin, which add in squares. In these sums the two spins have 0.32 and 0.35 states per eV and atom, with root-mean-square velocities of 4.68 and 3.97 × 10⁵ m/s. With one relaxation time, the current's spin polarisation is 12%, in favour of the majority spin."]}, "run_times": {"this_property": ["r²SCAN single point with band energies, 20 runs (16 atoms, 864 k-points, spin-polarised): from 30 s (bands at 44 k-points) to 2.5 min (bands at 245 k-points) on 16 vCPUs, summing to 24 min.", "BoltzTraP2, band interpolation and Boltzmann transport, 5 runs (16 atoms): from 10 s (31 bands, 44 irreducible k-points) to 48 s (31 bands, 1,467 irreducible k-points) on 4 vCPUs (AMD EPYC), summing to 1.8 min.", "Together these used 6.6 vCPU-hours."]}}